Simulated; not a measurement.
{"series": "Al(dmap)Cl2* → AlCl2* + dmap* (dmap is 1-dimethylamino-2-propoxide, C5H12NO), on the clean faces of conductors", "what_changes": "the face", "about": "These values are gathered from the members' own records, and the series may have further members that aren't given here. A pair of members is compared in the methods that have both. The methods disagree on it if two put it in opposite orders, each by more than any stated margin, and it's otherwise too close to tell if one is within that margin. Signs are counted likewise. A percentage is null where the mean size is within the margin. Agreement between methods doesn't show that they're right.", "quantities": [{"quantity": "the reaction's energy, in eV"}, {"quantity": "the barrier, as the rise from the reactants to the highest of them, the top and the products, in eV", "methods_and_checks": ["Plane-wave PAW DFT. rev-vdW-DF2 made the structures and vibrations, from starts that learned potentials proposed, and r²SCAN+rVV10, optB88-vdW and RPBE are single points on those structures. optB88-vdW is close kin to rev-vdW-DF2, so their agreement shows little, and RPBE has no dispersion, so it binds large fragments too weakly. A star marks what is adsorbed. Each fragment is alone in its cell on a clean face, where a film that grows is crowded and rough. Energies are electronic, with no zero-point energy unless they say so. Against 15 barriers of small molecules on Ru, Rh, Ir and NiAl, derived from measurements (three are those of functionals that match molecular beams, one of them RPBE), the mean absolute error was 0.41 eV (46% of the mean size) in rev-vdW-DF2, 0.50 (55%) in r²SCAN+rVV10, 0.35 (39%) in optB88-vdW and 0.16 (18%) in RPBE. On average rev-vdW-DF2 put the 7 from the gas 0.56 eV (77%) too low, the 5 splittings on the surface 0.29 eV (31%) too low and the 3 recombinations 0.28 eV (22%) too high. In rev-vdW-DF2, 29 differences between them of over 0.2 eV (0.87 on average) were 58% off, and 86% had the right sign. So rev-vdW-DF2 missed our pass mark (0.2 eV and 25%, with differences under 50% off and 85% right in sign). RPBE met it. Trends between faces are barely tested. No measured case had a halogen, a precursor or a large ligand, or was on Mo or a silicide. In all 26 whole reactions that were checked against tabulated enthalpies (of metal halides, carbonyls and RuO₄), all four methods put the way from the gaseous precursor to the film too far uphill, by a mean 1.6 to 1.9 eV a molecule (47% to 57% of the mean size). Their spread doesn't show this error, and how it's shared among the steps is unknown."], "members": [{"member": "NiAl(100)", "note": "On the lowest proposed path DFT couldn't converge this step's saddle, so the barrier is only an estimate, which may be too high or too low. Further bonds part past its top.", "rev-vdW-DF2": 1.45, "r²SCAN+rVV10": 1.71, "RPBE": 1.18}, {"member": "NiAl(110)", "rev-vdW-DF2": 1.25, "r²SCAN+rVV10": 1.28, "optB88-vdW": 1.26, "RPBE": 1.16}, {"member": "Ni₂Al₃(10-11)", "rev-vdW-DF2": 1.16, "r²SCAN+rVV10": 1.36, "optB88-vdW": 1.16, "RPBE": 1.04}, {"member": "η₂-CuAl(001)", "note": "The top moves an atom of the slab by 0.76 Å, so it doesn't simply lie on the face as that was cut.", "rev-vdW-DF2": 1.2, "r²SCAN+rVV10": 1.44, "optB88-vdW": 1.19, "RPBE": 1.16}, {"member": "θ-CuAl₂(001)", "rev-vdW-DF2": 1.73, "r²SCAN+rVV10": 1.89, "optB88-vdW": 1.68, "RPBE": 1.45}, {"member": "θ-CuAl₂(101)", "r²SCAN+rVV10": 1.55, "optB88-vdW": 1.42, "RPBE": 1.31}]}]}